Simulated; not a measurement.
{"formula": "Li3Mg2UO6", "space_group": "C2/m", "property": "effective masses", "method": {"name": "r²SCAN+U without spin–orbit coupling or phonons, as the bare bands' conductivity masses, averaged over each edge's carriers at 300 K", "program": "The DFT code and BoltzTraP2 26.3.1"}, "notes": ["A carrier's mass is the harmonic mean over directions.", "The distance to the next band is the least at one k-point, among the states within 0.1 eV of the edge.", "A density-of-states mass is that of one band with both spins which would hold as many carriers.", "The moments are held in their order, which a real crystal may have lost at 300 K. Another order, even of nearly the same energy, can halve or double a heavy mass.", "Values are capped at 50 mₑ. A heavier mass is only rough, and the interpolation's noise can make it far too light.", "These masses can depend strongly on the U, and with the same U two codes differed by a quarter in one of our tests. Real carriers in such a crystal may hop as small polarons, which are left out.", "In reality an actinide's 5f bands are much changed by spin–orbit coupling and by correlation, which are left out, so the figures for any edge that is made of them are only a rough guide.", "Coordinates of k are in the reciprocal axes of the conventional cell.", "The remaining notes are on the crystal's structure and ground state.", "The ground state's moments on uranium are the spins alone, without the orbital moments that spin–orbit coupling brings. The real moments on uranium, and their order, may be quite different, or they may vanish.", "In our tests on UO₂, CeO₂ and CeF₃, the gap in r²SCAN+U was about 1 to 3 eV too narrow (against the measured gaps in Chen and Kaltsoyannis, J. Phys. Chem. C 126, 11426, 2022; Lukens et al., Chemical Science, 2023; and Itoh et al., Journal of Luminescence, 2009).", "With spin–orbit coupling a gap in r²SCAN+U is usually too narrow, so it needn't be nearer the real one than the gap without.", "r²SCAN+U can choose the wrong magnetic order, or give one to a crystal that really has none."], "caution": "Some of these results are doubtful; see the notes after them.", "values": {"electron_mass_mₑ": 12, "electron_masses_by_direction_mₑ": {"along b": 8.6, "at 8° from a": 10, "at 8° from the normal to the ab plane": 27}, "electron_density_of_states_mass_mₑ": 8.1, "effective_density_of_conduction_states_at_300_K_per_cm3": 5.7e+20, "conduction_bottom_at": "Γ", "distance_to_the_next_conduction_band_of_its_spin_eV": 0.0, "distance_to_the_conduction_bottom_of_the_other_spin_eV": 0.08, "hole_mass_mₑ": 49, "hole_masses_by_direction_mₑ": {"at 2° from c": 25, "along b": "over 50", "at 2° from the normal to the bc plane": "over 50"}, "hole_density_of_states_mass_mₑ": 18, "effective_density_of_valence_states_at_300_K_per_cm3": 2e+21, "valence_top_at": "zone-boundary point k = (0, 1, 0)", "distance_to_the_next_valence_band_of_its_spin_eV": 1.31, "distance_to_the_valence_top_of_the_other_spin_eV": 1.27}, "structure": {"cell": {"a": 5.328, "b": 9.445, "c": 5.166, "beta": 107.52}, "sites": [["Li", "2a", 0, 0, 0], ["Li", "4g", 0, 0.3031, 0], ["Mg", "4h", 0, 0.1673, 0.5], ["U", "2d", 0, 0.5, 0.5], ["O", "4i", 0.2288, 0, 0.726], ["O", "8j", 0.2396, 0.3305, 0.7345]], "relaxed_in": "r²SCAN+U (U = 1 eV on uranium)", "starting_structure": "a calculated one from the Alexandria database"}, "ground_state": {"method": "r²SCAN+U", "program": "dft", "energy_above_hull_meV_per_atom": 49, "magnetic_order": "ferromagnetic", "kind_of_order_is_decided_in_this_method": false}, "notes_on_the_results": {"notes": ["Holes, whose edge lies at the zone-boundary point k = (0, 1, 0): 25.1 mₑ at 2° from c, 78 along b and 110 at 2° from the normal to the bc plane, with a harmonic mean of 48.5. Their density-of-states mass, that of one band with both spins which would hold as many carriers as all their valleys do, is 18.4 mₑ. At the edge's own wavevector, the next band of its spin lies 1.77 eV lower. Among the states within 0.1 eV of the edge, that vertical distance falls to about 1.31 eV. The other spin's edge lies about 1.27 eV lower.", "The remaining notes are on the crystal's structure and ground state.", "The magnetic order is undecided, since the lowest states are too close to rank with confidence."], "on_the_method": {"known_error": "We have no test on magnets or on bands as narrow as its electrons' and holes', whose masses depend strongly on the functional and the U, and whose real carriers often hop as small polarons."}}, "run_times": {"this_property": ["r²SCAN+U single point with band energies, 5 runs (12 atoms, 288 k-points, spin-polarised): from 14 s (bands at 1 k-point) to 36 s (bands at 320 k-points) on 16 vCPUs, summing to 1.9 min.", "BoltzTraP2, band interpolation and Boltzmann transport (12 atoms, 9 bands, 342 irreducible k-points): 10 s on 4 vCPUs (AMD EPYC).", "Together these used 32 vCPU-minutes."]}}